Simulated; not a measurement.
{"formula": "Ti6CuSn2", "space_group": "P-62m", "property": "magnetic moments under pressure", "method": {"name": "r²SCAN, from cells of slightly less and more volume with the shape and atoms relaxed, at 0 K", "program": "dft", "known_error": "In our tests of r²SCAN on three strongly magnetic metals, the net moment's fall with pressure was within 12% of the measured one in two of them, but three times too small in YFe₂, and in 29 crystals whose d ln m/d ln V was 1 or more, another meta-GGA found no magnetic order in half, and typically differed by a factor of two in the rest."}, "notes": ["The values leave out spin–orbit coupling.", "The remaining notes are on the crystal's structure and ground state.", "r²SCAN can give a metal moments that are too large, or that the real one lacks, and can choose the wrong order."], "caution": "Some of these results are doubtful; see the notes after them.", "structure": {"cell": {"a": 7.412, "c": 3.378}, "sites": [["Ti", "3f", 0.3824, 0, 0], ["Ti", "3g", 0.7511, 0, 0.5], ["Cu", "1a", 0, 0, 0], ["Sn", "2d", "1/3", "2/3", 0.5]], "relaxed_in": "r²SCAN", "starting_structure": "a calculated one from the Alexandria database"}, "values": {"log_moment_slope_with_log_volume": 4.05, "hydrostatic_bulk_modulus_GPa": 111}, "ground_state": {"method": "r²SCAN", "program": "dft", "energy_above_hull_meV_per_atom": 73, "magnetic_order": "antiferromagnetic"}, "notes_on_the_results": {"notes": ["With 2% less and more volume (steps of 0.02 in ln V), and the shape and atoms relaxed, in the same magnetic order, the pressure changes by +2.32 and −2.12 GPa, which is a bulk modulus of 111 GPa. Each 1% of volume changes a by 0.26% and c by 0.49%.", "The integral of the spin density's size, which is 0.49 μB per atom, changes by −8.33% when squeezed and by +7.88% when stretched, so d ln m/d ln V is 4.05.", "Its elastic constants didn't settle whether the structure is mechanically stable, and these results are for it with its symmetry kept.", "The remaining notes are on the crystal's structure and ground state.", "In its magnetic order, a distortion shifts atoms by up to 0.03 Å, which is averaged out in the structure that is given."]}, "run_times": {"this_property": ["r²SCAN relaxation in a fixed cell, 7 runs (18 atoms, 324 k-points, spin-polarised): from 65 s (1 step) to 2.5 min (5 steps) on 16 vCPUs (Intel Xeon), summing to 11 min."]}}